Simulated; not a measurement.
{"formula": "K3ZnH5", "space_group": "I4/mcm", "property": "Seebeck coefficient against doping and temperature", "of": {"carriers": "electrons"}, "method": {"name": "Boltzmann equation at a constant relaxation time, on r²SCAN's bands with spin–orbit coupling", "program": "The DFT code and BoltzTraP2 26.3.1", "known_error": "In our only tests with gaps over 1 eV in r²SCAN, on three oxides and TiCoSb, whose gaps reach 2.2 eV, it fell short of all 14 measured coefficients, typically by a third."}, "notes": ["BoltzTraP2 interpolated the bands from 99 k-points that symmetry leaves distinct, and misses further points near the edges by about 2 meV.", "Each mass is that of one parabolic band with as many electrons and the same conductivity or Seebeck coefficient.", "The values without an axis are for grains of all orientations side by side.", "While one sign of carrier conducts, the coefficient depends on how the relaxation time changes with energy, and not on its length. The second set of values has scattering in proportion to the density of states, which in doped crystals missed measurements by more, nearly always falling short, and sometimes had the wrong sign.", "The highest power factor is sought among the dopings of 10¹⁷ to 10²¹ per cm³ that give the coefficient the carriers' own sign, and leave the Fermi level within 0.5 eV of the gap.", "Doping only moves the Fermi level in the static crystal's bands, which is crude at 10²¹ per cm³. Phonon drag and polarons are left out, and whether the crystal can be so doped or so heated isn't calculated.", "The remaining notes are on the crystal's structure and ground state.", "The gap in r²SCAN is typically 20 to 30% too narrow, by our tests."], "structure": {"cell": {"a": 7.462, "c": 11.124}, "sites": [["K", "4a", 0, 0, 0.25], ["K", "8h", 0.179, 0.679, 0], ["Zn", "4b", 0, 0.5, 0.25], ["H", "4c", 0, 0, 0], ["H", "16l", 0.125, 0.625, 0.3379]], "relaxed_in": "r²SCAN", "starting_structure": "a measured one, of the deuterated compound, from the Crystallography Open Database"}, "values": {"net_doping_per_cm3": [1e+18, 1e+19, 1e+20, 1e+21], "seebeck_coefficient_microvolt_per_K": {"300 K": [-572, -374, -185, -51], "600 K": [-656, -458, -263, -95], "900 K": [-706, -507, -311, -130]}, "seebeck_coefficient_with_scattering_by_density_of_states_microvolt_per_K": {"300 K": [-530, -334, -158, -30], "600 K": [-621, -423, -230, -62], "900 K": [-665, -466, -270, -87]}, "seebeck_coefficient_by_axis_microvolt_per_K": {"a": {"300 K": [-568, -371, -185, -55], "600 K": [-662, -464, -270, -102], "900 K": [-714, -516, -319, -137]}, "c": {"300 K": [-575, -378, -186, -46], "600 K": [-651, -453, -257, -88], "900 K": [-697, -499, -302, -121]}}, "conductivity_over_relaxation_time_1e18_per_ohm_m_s": {"300 K": [0.035, 0.35, 3.4, 34], "600 K": [0.034, 0.34, 3.4, 34], "900 K": [0.033, 0.33, 3.3, 32]}, "conductivity_over_relaxation_time_by_axis_1e18_per_ohm_m_s": {"a": {"300 K": [0.026, 0.26, 2.5, 27], "600 K": [0.025, 0.25, 2.5, 27], "900 K": [0.026, 0.26, 2.6, 26]}, "c": {"300 K": [0.053, 0.53, 5.2, 48], "600 K": [0.051, 0.51, 5.0, 47], "900 K": [0.048, 0.48, 4.8, 44]}}, "fermi_level_above_the_conduction_band_bottom_eV": {"300 K": [-0.11, -0.05, 0.02, 0.2], "600 K": [-0.27, -0.15, -0.02, 0.19], "900 K": [-0.45, -0.27, -0.08, 0.17]}, "conductivity_mass_in_electron_masses": {"300 K": [0.81, 0.81, 0.83, 0.83], "600 K": [0.84, 0.84, 0.84, 0.84], "900 K": [0.85, 0.85, 0.85, 0.87]}, "seebeck_mass_in_electron_masses": {"300 K": [1.8, 1.8, 1.8, 1.7], "600 K": [1.8, 1.8, 1.8, 1.7], "900 K": [1.7, 1.7, 1.7, 1.7]}, "highest_power_factor_over_relaxation_time_1e10_W_per_m_K2_s": {"300 K": 12, "600 K": 32, "900 K": 55}, "doping_at_that_power_factor_per_cm3": {"300 K": 2e+20, "600 K": 5e+20, "900 K": 8e+20}, "seebeck_coefficient_at_that_power_factor_microvolt_per_K": {"300 K": -145, "600 K": -136, "900 K": -146}, "gap_of_these_bands_eV": 4.17}, "ground_state": {"method": "r²SCAN", "program": "dft", "energy_above_hull_meV_per_atom": 0, "magnetic_order": "none"}, "notes_on_the_results": {"notes": ["The bands have a gap of 4.17 eV, against a gap of 4.17 eV without spin–orbit coupling.", "Within 0.3 eV of their bottom, the conduction bands have minima at a point near k = (0.24, 0, 0.01) (4 valleys), at Γ (one valley, 0.13 eV higher) and at Γ (one valley, 0.22 eV higher). Here k is in the reciprocal axes of the conventional cell. Valleys with a barrier of under 15 meV between them count as one."]}, "run_times": {"this_property": ["r²SCAN+SOC single point with band energies, 3 runs (18 atoms, 3×3×3 k-mesh): from 7 s (bands at 18 k-points) to 26 s (bands at 58 k-points) on 16 vCPUs (Intel Xeon), summing to 54 s.", "BoltzTraP2, band interpolation and Boltzmann transport (18 atoms, 12 bands, 99 irreducible k-points): 4 s on 4 vCPUs (Intel Xeon).", "BoltzTraP2, band interpolation and search for valleys (18 atoms, 12 bands, 99 irreducible k-points): 2 s on 4 vCPUs (Intel Xeon).", "Together these used 15 vCPU-minutes."]}}